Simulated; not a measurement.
{"formula": "C12H12CuN2O7S", "space_group": "P-1", "property": "magnetic ground state among collinear orders", "method": {"name": "r²SCAN+rVV10", "program": "dft", "known_error": "On insulators without a U in our tests, it told rightly whether a magnet has a net moment or is an antiferromagnet in 124 of 135, missed measured ordered moments by 0.4 μB on average, and gave an order to 9 of 22 that really have none. Its competing phases and elements may have used any of our builds. Put on one zero, their energies agreed within 0.13 meV per atom in nine of ten, but about one magnetic run in fifty ended in another state."}, "notes": ["The moments are spins alone, and a site's is that within a sphere whose radius is about 0.4 of its atom's shortest bond.", "A label such as O4 counts that element's sites, in the structure's order.", "r²SCAN binds monovalent Cu in oxides too weakly against divalent Cu and the metal, by about 0.1 eV for each Cu atom in our test against measurement. So it makes Cu₂O unstable against CuO and Cu, though the real one is stable.", "Without a U, the gap in r²SCAN+rVV10 of a compound with moments on an open d shell can be several times too narrow."], "caution": "Some of these results are doubtful; see the notes after them.", "structure": {"cell": {"a": 7.649, "b": 7.968, "c": 11.909, "alpha": 84.67, "beta": 78.33, "gamma": 68.58}, "sites": [["N", "2i", 0.006, 0.2103, 0.0274], ["N", "2i", 0.1712, 0.0642, 0.172], ["H", "2i", 0.031, 0.8207, 0.501], ["H", "2i", 0.0519, 0.0474, 0.2195], ["H", "2i", 0.109, 0.8266, 0.9309], ["H", "2i", 0.086, 0.3094, 0.4942], ["H", "2i", 0.1467, 0.6685, 0.1003], ["H", "2i", 0.0939, 0.6801, 0.3113], ["H", "2i", 0.118, 0.4265, 0.7855], ["H", "2i", 0.2841, 0.0419, 0.2114], ["H", "2i", 0.2312, 0.642, 0.6539], ["H", "2i", 0.2603, 0.369, 0.24], ["H", "2i", 0.4183, 0.3452, 0.8666], ["H", "2i", 0.4478, 0.1724, 0.0495], ["Cu", "2i", 0.3167, 0.0152, 0.4662], ["C", "2i", 0.0119, 0.6968, 0.073], ["C", "2i", 0.1326, 0.3546, 0.8667], ["C", "2i", 0.1655, 0.1602, 0.0738], ["C", "2i", 0.2434, 0.6086, 0.3154], ["C", "2i", 0.3004, 0.3071, 0.9127], ["C", "2i", 0.3182, 0.2115, 0.0144], ["C", "2i", 0.3339, 0.6952, 0.3706], ["C", "2i", 0.3364, 0.4362, 0.2758], ["C", "2i", 0.3545, 0.3225, 0.5698], ["C", "2i", 0.3778, 0.571, 0.665], ["C", "2i", 0.47, 0.3952, 0.6236], ["C", "2i", 0.4726, 0.6554, 0.7132], ["O", "2i", 0.0785, 0.2088, 0.4543], ["O", "2i", 0.1833, 0.4101, 0.5707], ["O", "2i", 0.2008, 0.9634, 0.6941], ["O", "2i", 0.225, 0.8516, 0.416], ["O", "2i", 0.2947, 0.8784, 0.881], ["O", "2i", 0.4376, 0.1657, 0.5206], ["O", "2i", 0.4922, 0.0374, 0.2726], ["S", "2i", 0.3599, 0.8818, 0.7557]], "relaxed_in": "r²SCAN+rVV10", "starting_structure": "a measured one from the Crystallography Open Database"}, "values": {"magnetic_order": "antiferromagnetic", "kind_of_order_is_decided_in_this_method": true, "net_moment_μB_per_formula_unit": 0.0, "site_moments_μB": {"Cu": [0.68, -0.68], "O4": [0.07, -0.07]}, "list_of_orders": [{"order": "spins opposed in all of the Cu–Cu pairs at 2.96 Å, all at 4.86 Å, none at 7.50 Å and none at 10.89 Å", "energy_meV_per_magnetic_atom": -26}, {"order": "spins opposed in all of the Cu–Cu pairs at 2.96 Å, all at 4.86 Å, none at 7.50 Å and all at 10.89 Å", "energy_meV_per_magnetic_atom": -26}, {"order": "the ground state's order (spins opposed in all of the Cu–Cu pairs at 2.96 Å, all at 4.86 Å, all at 7.50 Å and all at 10.89 Å)", "energy_meV_per_magnetic_atom": -26}, {"order": "spins opposed in all of the Cu–Cu pairs at 2.96 Å, all at 4.86 Å, all at 7.50 Å and none at 10.89 Å", "energy_meV_per_magnetic_atom": -26}, {"order": "parallel spins", "energy_meV_per_magnetic_atom": 0}]}, "ground_state": {"method": "r²SCAN+rVV10", "program": "dft", "energy_above_hull_meV_per_atom": 204}, "notes_on_the_results": {"notes": ["By their coarse meshes of k-points, the list's energies can be several meV off.", "Spins are opposed in all of the Cu–Cu pairs at 2.99 Å. The spins form alternating (101) layers, 2.8 to 3.7 Å apart.", "This is the lowest state found from 17 collinear starts. The list's distances and energies, per Cu, are from rougher runs with fewer k-points, on the structure relaxed from parallel spins. With the two compared states relaxed and with the full k-points, this state lies 28 meV per Cu below parallel spins. The list leaves out further states, from −26 up."]}}